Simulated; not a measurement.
{"title": "First ligand exchange, on hydroxylated α-Al₂O₃(0001), with 15.3 bridging OH per nm²: Ru(EtCp)₂ binds at O–H and loses EtCp as EtCpH", "sort": "first ligand exchange", "process": "Steps of this sort occur in a precursor's half-cycle of atomic layer deposition. These molecules and this surface are one of many combinations that were calculated for comparison, and need not be a working process.", "equation": "O–H* + Ru(EtCp)₂ → O–Ru(EtCp)* + EtCpH", "notation": "A star marks what is bound to the surface. EtCp is ethylcyclopentadienyl.", "surface": "hydroxylated α-Al₂O₃(0001), with 15.3 bridging OH per nm²", "molecules": ["Ru(EtCp)₂, bis(ethylcyclopentadienyl)ruthenium", "EtCpH, 1-ethylcyclopentadiene"], "series": [{"series": "on several surfaces: Ru(EtCp)₂ binds at X–H and loses EtCp as EtCpH", "what_changes": "the surface", "here": "hydroxylated α-Al₂O₃(0001), with 15.3 bridging OH per nm²"}, {"series": "on hydroxylated α-Al₂O₃(0001), with 15.3 bridging OH per nm²: M(EtCp)₂ binds at O–H and loses EtCp as EtCpH", "what_changes": "the central atom M", "here": "Ru"}, {"series": "on hydroxylated α-Al₂O₃(0001), with 15.3 bridging OH per nm²: RuL₂ binds at O–H and loses L as HL", "what_changes": "the ligand L", "here": "EtCp"}], "method": {"slab": "The slab was cut from the bulk crystal, with 4 Al–O₃–Al layers, of which the lowest is held. Each outer Al was replaced by three H. Its back is bare and relaxed. The cell has r²SCAN+rVV10's own lattice constants. For this record DFT relaxed all but the 35 held atoms of the slab's 154 (Al₄₉H₂₁O₈₄), in a periodic cell of 12.58 by 12.58 Å at 120° (1.37 nm²) that is 27.5 Å high.", "dft": "Plane-wave PAW DFT in our DFT code, with a cutoff of 540 eV (around which the plane waves fade out), the Γ point alone, Gaussian smearing of 0.01 eV and a dipole correction. Each gas is one molecule in a box, at the same cutoff. Structures were converged on r²SCAN+rVV10's own forces, to 0.03 eV/Å unless a doubt says otherwise, by our optimiser, in which a learned potential only chooses the next point. Each energy is then a single point with a search for lower electronic states, magnetic ones included. The values in HSE06-D3(BJ), rev-vdW-DF2 and RPBE are such single points on r²SCAN+rVV10's structures, and not those methods' own minima or saddles. RPBE has no dispersion term, so can put a state that dispersion binds, as it does a large adsorbed molecule, far too high.", "search": "Paths were searched with the potential PET-MAD (PET-MAD-S 1.6, learned from r²SCAN without spin), with D3(BJ) added. From 28 choices of reacting atoms it relaxed 256 poses with the bonds half made, tried to climb from 33 of them to saddles, and drove the bonds from 20 other starts, and found 39 paths, repeats included. The choices were of these sorts: at an OH bonded to two Al, with that group's own hydrogen; at an OH bonded to two Al, with the proton of a neighbour, an OH bonded to two Al; at an OH bonded to two Al, with that group's own hydrogen, from a start that also touches an OH bonded to two Al. A second learned potential made 186 further searches for saddles and relaxed 200 poses of the adsorbed gas. The path that is given began as the second potential's proposal. 10 of the lowest paths were then tried in DFT. The record gives one that runs downhill from the gas if there is one, and otherwise the lowest, preferring those without side reactions. Each saddle has a negative curvature in DFT, and was followed down on both sides. A lower path, or another reaction altogether, may exist. Any barrier between the gas and the path's start wasn't searched for in DFT.", "zero_point_terms": "They are harmonic, from the vibrations of 20 atoms at and around the reacting bonds, with all the others held. Each is for r²SCAN+rVV10's own states, and needn't suit a method whose value is between others. None is given for a value whose free molecule isn't wholly among those atoms.", "warnings": "The optimiser's points go through the program's interface for dynamics, which can warn of a trajectory's energy whenever the search jumps to an unrelated structure. A real change of electronic state at a given structure shows against its single point, and is then listed as a doubt."}, "known_errors": ["This sort of step missed our check against measurements. Against 4 measured apparent activation energies, of silanes with silica's OH and of water with Al–CH₃, with zero-point terms added, r²SCAN+rVV10 was off by 0.27 eV on average (31% of their mean size), and too low in 2. On the same structures the error was 0.26 eV (30%) in HSE06-D3(BJ), 0.28 eV (33%) in rev-vdW-DF2, 0.48 eV (56%) in RPBE. Of 5 differences over 0.3 eV between those cases, r²SCAN+rVV10 had the right sign in 3, and was off by 0.45 eV (55%) on average. One reference was measured in supercritical CO₂, and one is our slope through two measured rates. No barrier of a metal precursor, or on a nitride, was checked. As a rough test of energies, one molecule's ligand exchanges in r²SCAN+rVV10 released this share of a whole cycle's measured heat, which includes the film's condensation: 72% for Al₂O₃.", "In 97 random steps of this kind, searched with one potential, a second search with twice the tries found a path more than 0.1 eV lower, or one with no barrier, in 16, where barriers averaged 0.9 eV. Three slower ones hadn't ended, and neither search can find a mechanism that wasn't among its routes.", "On our structures, mostly of non-metals, VASP's single points repeated 133 of r²SCAN+rVV10's barriers to 0.008 eV on average (1% of their mean size), and 159 reaction energies to 0.012 eV (1%). A finer k-mesh moved such values by under 0.01 eV on average (under 1%), and by 0.17 eV at most.", "Energies are electronic ones, extrapolated to no smearing, with no zero-point, thermal or entropy terms and no spin–orbit coupling. They hold for this slab and coverage, and the slab's size wasn't varied for this case."], "doubts": ["Some of these results are doubtful; see the notes after them."], "reacting_bonds": {"site_and_mechanism": "at an OH bonded to two Al, with that group's own hydrogen, from a start that also touches an OH bonded to two Al (as the search began, since a pair that it drew together doesn't meet on the path)", "bonds_to_form": ["H145–C156", "Ru155–O125"], "bonds_to_break": ["O125–H145"], "pairs_that_the_search_drew_together": ["Ru155–O115"], "bonds_free_to_break_or_stay": ["Ru155–C156", "Ru155–C157", "Ru155–C160", "Ru155–C161", "Ru155–C162"]}, "outcome": "Two saddles were found on the path.", "values": [{"quantity": "barrier", "definition": "The energy of saddle 2 less that of the adsorbed complex. It's the path's largest rise from a minimum to a later saddle. The path itself starts 0.05 eV above the latter, and no barrier between those two was calculated.", "eV": {"r²SCAN+rVV10": 3.65, "HSE06-D3(BJ)": 3.91, "rev-vdW-DF2": 3.5, "RPBE": 3.89}, "agreement": "The slab's 3 methods with dispersion span 0.41 eV, or 11% of r²SCAN+rVV10's value.", "zero_point_term_to_add_eV": {"r²SCAN+rVV10": -0.04}}, {"quantity": "saddle's energy from the gas", "definition": "The energy of saddle 2 less that of the reactants apart. It's negative where the saddle lies below the gas's level.", "eV": {"r²SCAN+rVV10": 2.59, "HSE06-D3(BJ)": 2.74, "rev-vdW-DF2": 2.61, "RPBE": 4.35}, "agreement": "The slab's 3 methods with dispersion agree on the sign, and span 0.15 eV, or 6% of r²SCAN+rVV10's value. RPBE, without dispersion, has the same sign as r²SCAN+rVV10."}, {"quantity": "reverse barrier", "definition": "The energy of saddle 2 less that of the path's end. It's the largest such rise on the way back from the path's end.", "eV": {"r²SCAN+rVV10": 0.53, "HSE06-D3(BJ)": 0.58, "rev-vdW-DF2": 0.51, "RPBE": 0.67}, "agreement": "The slab's 3 methods with dispersion span 0.07 eV, or 13% of r²SCAN+rVV10's value.", "zero_point_term_to_add_eV": {"r²SCAN+rVV10": 0.0}}, {"quantity": "largest rise", "definition": "Each method's own largest rise from one state to a later one, between the reactants and the products, among the states that it calculated. In r²SCAN+rVV10 it's from the adsorbed complex to saddle 2.", "eV": {"r²SCAN+rVV10": 3.65, "HSE06-D3(BJ)": 3.91, "rev-vdW-DF2": 3.5, "RPBE": 4.35}, "agreement": "The slab's 3 methods with dispersion span 0.41 eV, or 11% of r²SCAN+rVV10's value.", "zero_point_term_to_add_eV": {"r²SCAN+rVV10": -0.04}}, {"quantity": "adsorption energy", "definition": "The energy of the adsorbed complex less that of the reactants apart. It's negative where the gas binds, before it reacts. Only places near the reacting sites were searched.", "eV": {"r²SCAN+rVV10": -1.06, "HSE06-D3(BJ)": -1.17, "rev-vdW-DF2": -0.89, "RPBE": 0.46}, "agreement": "The slab's 3 methods with dispersion agree on the sign, and span 0.28 eV, or 26% of r²SCAN+rVV10's value. RPBE, without dispersion, has the opposite sign to r²SCAN+rVV10."}, {"quantity": "reaction energy", "definition": "The energy of the products apart less that of the reactants apart. It's negative where the step releases energy. The surface after was relaxed from this path's end, and may not be in its lowest form.", "eV": {"r²SCAN+rVV10": 1.37, "HSE06-D3(BJ)": 1.34, "rev-vdW-DF2": 1.39, "RPBE": 1.81}, "agreement": "The slab's 3 methods with dispersion agree on the sign, and span 0.05 eV, or 4% of r²SCAN+rVV10's value. RPBE, without dispersion, has the same sign as r²SCAN+rVV10."}, {"quantity": "reaction energy to the lowest product found", "definition": "The same equation's energy, to the lowest product of a separate search over sites and conformers, which a learned potential proposed and DFT relaxed. No path to that product was calculated. This case's series take this value. Its route or site, before it relaxed: at an OH bonded to two Al, with the proton of a neighbour, an OH bonded to two Al. In it O114 is bonded to H135, Al110, Al100 and Ru155; O121 is bonded to Al107, Al100 and Ru155; Ru155 is bonded to O121, C172, C178, C177, C173, C176, O128 and O114. It's the lower of the two in r²SCAN+rVV10, but in RPBE the product of the plain reaction energy lies lower.", "eV": {"r²SCAN+rVV10": 1.32, "HSE06-D3(BJ)": 1.27, "rev-vdW-DF2": 1.36, "RPBE": 1.92}, "agreement": "The slab's 3 methods with dispersion agree on the sign, and span 0.09 eV, or 7% of r²SCAN+rVV10's value. RPBE, without dispersion, has the same sign as r²SCAN+rVV10."}, {"quantity": "reaction energy before anything leaves", "definition": "The energy of the path's end less that of the reactants apart.", "eV": {"r²SCAN+rVV10": 2.06, "HSE06-D3(BJ)": 2.16, "rev-vdW-DF2": 2.1, "RPBE": 3.67}, "agreement": "The slab's 3 methods with dispersion agree on the sign, and span 0.10 eV, or 5% of r²SCAN+rVV10's value. RPBE, without dispersion, has the same sign as r²SCAN+rVV10."}, {"quantity": "desorption energy of what leaves", "definition": "The energy of the products apart less that of the path's end. It includes the surface's relaxation afterwards, and no barrier to it was searched for.", "eV": {"r²SCAN+rVV10": -0.69, "HSE06-D3(BJ)": -0.82, "rev-vdW-DF2": -0.72, "RPBE": -1.87}, "agreement": "The slab's 3 methods with dispersion agree on the sign, and span 0.13 eV, or 19% of r²SCAN+rVV10's value. RPBE, without dispersion, has the same sign as r²SCAN+rVV10."}], "notes": ["No rate is given, since the barrier or the vibrations that were calculated don't support one."], "states": {"about": "All of these are r²SCAN+rVV10's, unless a key names another method. An atom's number is its place in the cell, and a bonded neighbour is any atom within about 1.3 times the sum of the covalent radii, which at a saddle can be a mere contact. Energies count from the surface before the step, with any arriving gas far away. An imaginary wavenumber is from DFT's curvature along a direction that the optimiser's model gave, so its size is a lower limit. Stiff vibrations are the harmonic ones above 1300 cm⁻¹, of the atoms around the reacting bonds alone. A slab's gap and edges are those of the whole thin slab at its k-points, surface states and underside included, so they aren't the material's own. Where a molecule has no bound empty level, its LUMO is a state of its box. The dipole is the whole cell's, and is positive where its positive end is on top.", "in_order": [{"state": "the surface before the step", "is": "a minimum", "lengths_Å": {"O125–H145": 0.96}, "stiff_vibrations_per_cm": [3840, 3895], "bonded_neighbours_Å": {"O115": "H136 0.96, Al111 1.83, Al101 1.94", "O125": "H145 0.96, Al111 1.82, Al104 1.93", "H145": "O125 0.96"}, "bader_charges_e": {"O115": -1.43, "O125": -1.44, "H145": 0.57}, "gap_eV": {"r²SCAN+rVV10": 5.0, "HSE06-D3(BJ)": 5.69}, "band_edges_from_the_vacuum_eV": {"r²SCAN+rVV10": {"highest_filled": -5.57, "lowest_empty": -0.57}, "HSE06-D3(BJ)": {"highest_filled": -6.32, "lowest_empty": -0.63}}, "dipole_e_Å": 0.84}, {"state": "the arriving gas", "is": "a molecule of RuC₁₄H₁₈", "lengths_Å": {"Ru155–C156": 2.18, "Ru155–C157": 2.19, "Ru155–C160": 2.18, "Ru155–C161": 2.18, "Ru155–C162": 2.18}, "bonded_neighbours_Å": {"Ru155": "10 C at 2.18 to 2.19", "C156": "H163 1.08, C162 1.43, C157 1.43, Ru155 2.18", "C157": "C160 1.43, C156 1.43, C158 1.50, Ru155 2.19", "C160": "H169 1.08, C161 1.43, C157 1.43, Ru155 2.18", "C161": "H170 1.08, C162 1.43, C160 1.43, Ru155 2.18", "C162": "H171 1.08, C161 1.43, C156 1.43, Ru155 2.18"}, "bader_charges_e": {"Ru155": 0.66, "C156": -0.12, "C157": -0.1, "C160": -0.12, "C161": -0.11, "C162": -0.11}, "homo_lumo_gap_eV": {"r²SCAN+rVV10": 4.27, "HSE06-D3(BJ)": 5.0}}, {"state": "the adsorbed complex", "is": "a minimum off the path, the lowest that was found with the gas whole, which may lie at another site", "energy_eV": -1.06, "lengths_Å": {"Ru155–C156": 2.18, "Ru155–C157": 2.21, "Ru155–C160": 2.2, "Ru155–C161": 2.19, "Ru155–C162": 2.18, "H169–O129": 2.19, "H179–H151": 2.08}, "bonded_neighbours_Å": {"O129": "H152 0.97, Al110 1.82, Al101 1.92", "H151": "O128 0.97", "Ru155": "10 C at 2.17 to 2.21", "C156": "H163 1.08, C162 1.43, C157 1.43, Ru155 2.18", "C157": "C156 1.43, C160 1.43, C158 1.50, Ru155 2.21", "C160": "H169 1.08, C157 1.43, C161 1.43, Ru155 2.20", "C161": "H170 1.08, C162 1.43, C160 1.43, Ru155 2.19", "C162": "H171 1.08, C161 1.43, C156 1.43, Ru155 2.18", "H169": "C160 1.08", "H179": "C172 1.08"}, "bader_charges_e": {"O129": -1.5, "H151": 0.62, "Ru155": 0.64, "C156": -0.12, "C157": -0.1, "C160": -0.17, "C161": -0.14, "C162": -0.12, "H169": 0.1, "H179": 0.07, "sum over the atoms from the gas": 0.0}, "gap_eV": {"r²SCAN+rVV10": 4.05, "HSE06-D3(BJ)": 4.67}, "dipole_e_Å": 0.84}, {"state": "the path's start", "is": "a minimum", "energy_eV": -1.01, "lengths_Å": {"H145–C156": 2.67, "Ru155–O125": 4.23, "O125–H145": 0.96, "Ru155–O115": 5.41, "Ru155–C156": 2.2, "Ru155–C157": 2.18, "Ru155–C160": 2.17, "Ru155–C161": 2.17, "Ru155–C162": 2.19}}, {"state": "saddle 1", "is": "a saddle", "energy_eV": 2.41, "lengths_Å": {"H145–C156": 1.11, "Ru155–O125": 3.27, "O125–H145": 2.03, "Ru155–O115": 4.22, "Ru155–C156": 2.51, "Ru155–C157": 2.23, "Ru155–C160": 2.17, "Ru155–C161": 2.18, "Ru155–C162": 2.24}, "angles_deg": {"O125–H145–C156": 153, "Ru155–C156–H145": 86, "H145–O125–Ru155": 55, "C156–Ru155–O125": 62, "C157–Ru155–O125": 87, "C160–Ru155–O125": 121, "C161–Ru155–O125": 115, "C162–Ru155–O125": 78}, "imaginary_wavenumber_per_cm": 66, "bonded_neighbours_Å": {"O115": "H136 0.96, Al111 1.84, Al101 1.95", "O125": "Al111 1.77, Al104 1.86", "H145": "C156 1.11", "Ru155": "10 C at 2.12 to 2.51", "C156": "H163 1.11, H145 1.11, C162 1.50, C157 1.51, Ru155 2.51", "C157": "C160 1.41, C158 1.49, C156 1.51, Ru155 2.23", "C160": "H169 1.08, C157 1.41, C161 1.44, Ru155 2.17", "C161": "H170 1.08, C162 1.40, C160 1.44, Ru155 2.18", "C162": "H171 1.08, C161 1.40, C156 1.50, Ru155 2.24"}, "bader_charges_e": {"O115": -1.44, "O125": -1.56, "H145": 0.22, "Ru155": 0.76, "C156": -0.03, "C157": -0.11, "C160": -0.11, "C161": -0.1, "C162": -0.12}, "gap_eV": {"r²SCAN+rVV10": 1.09, "HSE06-D3(BJ)": 1.96}, "dipole_e_Å": 1.78}, {"state": "intermediate 1", "is": "a minimum", "energy_eV": 2.4, "lengths_Å": {"H145–C156": 1.08, "Ru155–O125": 2.93, "O125–H145": 2.22, "Ru155–O115": 3.95, "Ru155–C156": 2.64, "Ru155–C157": 2.25, "Ru155–C160": 2.16, "Ru155–C161": 2.17, "Ru155–C162": 2.26}}, {"state": "saddle 2", "is": "a saddle", "energy_eV": 2.59, "lengths_Å": {"H145–C156": 1.08, "Ru155–O125": 2.43, "O125–H145": 2.67, "Ru155–O115": 3.69, "Ru155–C156": 2.91, "Ru155–C157": 2.82, "Ru155–C160": 2.47, "Ru155–C161": 2.16, "Ru155–C162": 2.28}, "angles_deg": {"O125–H145–C156": 117, "Ru155–C156–H145": 87, "H145–O125–Ru155": 74, "C156–Ru155–O125": 76, "C157–Ru155–O125": 97, "C160–Ru155–O125": 125, "C161–Ru155–O125": 121, "C162–Ru155–O125": 84}, "imaginary_wavenumber_per_cm": 59, "bonded_neighbours_Å": {"O115": "H136 0.97, Al111 1.84, Al101 1.94", "O125": "Al111 1.81, Al104 1.96", "H145": "C156 1.08", "Ru155": "8 C at 2.14 to 2.47", "C156": "H145 1.08, H163 1.11, C157 1.49, C162 1.50", "C157": "C160 1.37, C158 1.49, C156 1.49", "C160": "H169 1.08, C157 1.37, C161 1.46, Ru155 2.47", "C161": "H170 1.08, C162 1.40, C160 1.46, Ru155 2.16", "C162": "H171 1.08, C161 1.40, C156 1.50, Ru155 2.28"}, "bader_charges_e": {"O115": -1.44, "O125": -1.51, "H145": 0.14, "Ru155": 0.81, "C156": 0.0, "C157": -0.07, "C160": -0.09, "C161": -0.11, "C162": -0.12}, "gap_eV": {"r²SCAN+rVV10": 2.04, "HSE06-D3(BJ)": 3.19}, "dipole_e_Å": 1.43}, {"state": "the path's end", "is": "a minimum", "energy_eV": 2.06, "lengths_Å": {"H145–C156": 1.1, "Ru155–O125": 2.13, "O125–H145": 3.41, "Ru155–O115": 3.5, "Ru155–C156": 3.21, "Ru155–C157": 3.62, "Ru155–C160": 3.19, "Ru155–C161": 2.26, "Ru155–C162": 2.22}, "bonded_neighbours_Å": {"O115": "H136 0.96, Al111 1.83, Al101 1.95", "O125": "Al111 1.82, Al104 2.00, Ru155 2.13", "H145": "C156 1.10", "Ru155": "C178 2.13, C173 2.14, C177 2.17, C176 2.17, C172 2.19, C162 2.22, C161 2.26, O125 2.13", "C156": "H145 1.10, H163 1.10, C157 1.50, C162 1.52", "C157": "C160 1.34, C158 1.49, C156 1.50", "C160": "H169 1.08, C157 1.34, C161 1.47", "C161": "H170 1.08, C162 1.40, C160 1.47, Ru155 2.26", "C162": "H171 1.08, C161 1.40, C156 1.52, Ru155 2.22"}, "bader_charges_e": {"O115": -1.44, "O125": -1.47, "H145": 0.09, "Ru155": 0.84, "C156": 0.0, "C157": -0.04, "C160": -0.05, "C161": -0.09, "C162": -0.15}, "gap_eV": {"r²SCAN+rVV10": 1.89, "HSE06-D3(BJ)": 3.04}, "dipole_e_Å": 1.15}, {"state": "the surface after the step", "is": "a minimum", "lengths_Å": {"Ru155–O125": 2.04, "Ru155–O115": 4.16}, "stiff_vibrations_per_cm": [3809], "bonded_neighbours_Å": {"O115": "H136 0.96, Al111 1.83, Al101 1.94", "O125": "Al111 1.78, Al104 1.85, Ru155 2.04", "Ru155": "O125 2.04, O132 2.19, O117 2.36, C176 2.09, C177 2.10, C173 2.10, C178 2.11, C172 2.14"}, "bader_charges_e": {"O115": -1.44, "O125": -1.51, "Ru155": 0.93}, "gap_eV": {"r²SCAN+rVV10": 2.9, "HSE06-D3(BJ)": 3.78}, "band_edges_from_the_vacuum_eV": {"r²SCAN+rVV10": {"highest_filled": -3.98, "lowest_empty": -1.07}, "HSE06-D3(BJ)": {"highest_filled": -4.67, "lowest_empty": -0.89}}, "dipole_e_Å": 0.65, "other_bonds_since_the_reactants": "O117–Ru155 and O132–Ru155 formed"}, {"state": "the leaving gas", "is": "a molecule of C₇H₁₀", "lengths_Å": {"H145–C156": 1.1}, "bonded_neighbours_Å": {"H145": "C156 1.10", "C156": "H145 1.10, H163 1.10, C162 1.50, C157 1.50", "C157": "C160 1.35, C158 1.49, C156 1.50", "C160": "H169 1.08, C157 1.35, C161 1.46", "C161": "H170 1.08, C162 1.35, C160 1.46", "C162": "H171 1.08, C161 1.35, C156 1.50"}, "bader_charges_e": {"H145": 0.02, "C156": 0.01, "C157": -0.04, "C160": -0.05, "C161": -0.04, "C162": -0.05}, "homo_lumo_gap_eV": {"r²SCAN+rVV10": 3.97, "HSE06-D3(BJ)": 4.79}}]}, "structures": {"about": "Positions in Å of the reacting groups and the atoms that hold them, with the vacuum along +z. The slab is periodic in its plane, so two bonded atoms may be printed a cell apart. The minima and saddles are r²SCAN+rVV10's.", "the path's start": "Al101 7.19 -1.04 11.39; Al104 10.78 2.07 11.39; Al111 8.06 1.57 11.72; O115 6.94 0.45 12.62; O125 9.60 1.13 12.60; H136 7.35 0.17 13.44; H145 9.68 1.45 13.50; Ru155 10.10 2.15 16.67; C156 11.29 0.73 15.50; C157 12.15 1.44 16.39; C158 13.35 2.25 16.00; C159 14.64 1.42 16.06; C160 11.71 1.15 17.72; C161 10.58 0.28 17.65; C162 10.32 0.01 16.27; H163 11.40 0.74 14.42; H164 13.21 2.62 14.98; H165 13.44 3.12 16.65; H166 14.83 1.06 17.08; H167 15.50 2.02 15.75; H168 14.58 0.54 15.42; H169 12.15 1.54 18.63; H170 10.02 -0.11 18.48; H171 9.54 -0.62 15.87; C172 9.57 3.97 17.73; C173 9.94 4.32 16.40; C174 11.00 5.29 15.98; C175 10.50 6.74 16.00; C176 9.02 3.67 15.51; C177 8.09 2.92 16.30; C178 8.43 3.10 17.67; H179 10.06 4.29 18.63; H180 11.87 5.20 16.64; H181 11.34 5.05 14.97; H182 10.24 7.06 17.01; H183 9.59 6.84 15.40; H184 11.25 7.42 15.60; H185 9.02 3.75 14.44; H186 7.28 2.32 15.91; H187 7.92 2.66 18.52", "saddle 1": "Al101 7.19 -1.03 11.38; Al104 10.72 2.03 11.50; Al111 8.13 1.55 11.77; O115 6.95 0.44 12.65; O125 9.59 1.17 12.70; H136 7.46 0.13 13.40; H145 10.90 0.52 14.11; Ru155 9.31 1.70 15.91; C156 11.17 0.20 15.13; C157 11.51 1.35 16.05; C158 12.57 2.36 15.77; C159 13.97 1.79 15.97; C160 10.89 1.13 17.29; C161 9.96 0.04 17.16; C162 10.01 -0.42 15.84; H163 12.03 -0.48 15.01; H164 12.48 2.69 14.73; H165 12.42 3.23 16.41; H166 14.13 1.48 17.01; H167 14.73 2.53 15.71; H168 14.13 0.91 15.34; H169 11.04 1.71 18.19; H170 9.31 -0.32 17.95; H171 9.40 -1.21 15.42; C172 8.18 2.73 17.38; C173 8.82 3.73 16.55; C174 9.77 4.80 16.97; C175 9.04 6.09 17.32; C176 8.32 3.53 15.24; C177 7.35 2.46 15.25; C178 7.25 1.99 16.58; H179 8.36 2.60 18.44; H180 10.36 4.46 17.83; H181 10.47 4.98 16.15; H182 8.34 5.94 18.15; H183 8.47 6.46 16.47; H184 9.74 6.87 17.62; H185 8.65 4.08 14.37; H186 6.83 2.08 14.38; H187 6.63 1.18 16.92", "saddle 2": "Al101 7.19 -1.03 11.39; Al104 10.73 2.05 11.54; Al111 8.13 1.56 11.81; O115 6.94 0.43 12.64; O125 9.56 1.24 12.88; H136 7.42 0.13 13.42; H145 11.80 0.36 14.03; Ru155 9.27 1.55 15.27; C156 11.73 0.00 15.05; C157 11.96 1.14 15.99; C158 13.11 2.08 15.86; C159 14.46 1.40 16.11; C160 11.01 1.11 16.97; C161 10.02 0.09 16.67; C162 10.34 -0.45 15.42; H163 12.47 -0.80 15.20; H164 13.12 2.48 14.84; H165 12.99 2.92 16.55; H166 14.53 1.01 17.13; H167 15.28 2.10 15.96; H168 14.62 0.56 15.43; H169 10.97 1.78 17.82; H170 9.27 -0.27 17.36; H171 9.84 -1.30 14.96; C172 8.29 2.25 17.08; C173 8.80 3.39 16.37; C174 9.78 4.41 16.86; C175 9.05 5.66 17.36; C176 8.16 3.44 15.12; C177 7.27 2.31 15.01; C178 7.36 1.57 16.23; H179 8.59 1.95 18.07; H180 10.39 3.99 17.67; H181 10.45 4.67 16.05; H182 8.37 5.42 18.18; H183 8.46 6.11 16.55; H184 9.77 6.41 17.71; H185 8.36 4.17 14.36; H186 6.66 2.05 14.17; H187 6.80 0.68 16.47", "the path's end": "Al101 7.18 -1.03 11.39; Al104 10.74 2.04 11.51; Al111 8.11 1.56 11.79; O115 6.91 0.45 12.62; O125 9.54 1.19 12.85; H136 7.32 0.17 13.45; H145 12.49 0.58 14.45; Ru155 9.34 1.35 14.97; C156 12.16 -0.15 15.20; C157 12.40 0.33 16.60; C158 13.72 0.85 17.05; C159 14.89 -0.10 16.75; C160 11.25 0.28 17.29; C161 10.16 -0.18 16.42; C162 10.67 -0.42 15.14; H163 12.74 -1.07 15.02; H164 13.91 1.80 16.54; H165 13.68 1.07 18.12; H166 14.74 -1.07 17.24; H167 15.83 0.32 17.11; H168 15.00 -0.28 15.68; H169 11.13 0.58 18.33; H170 9.26 -0.65 16.82; H171 10.23 -1.13 14.46; C172 8.81 2.05 16.98; C173 9.43 3.08 16.21; C174 10.65 3.86 16.56; C175 10.30 5.12 17.36; C176 8.55 3.37 15.10; C177 7.48 2.45 15.13; C178 7.66 1.60 16.27; H179 9.19 1.65 17.90; H180 11.34 3.23 17.13; H181 11.17 4.15 15.64; H182 9.80 4.86 18.29; H183 9.63 5.76 16.79; H184 11.20 5.69 17.60; H185 8.76 4.11 14.34; H186 6.71 2.34 14.38; H187 7.01 0.79 16.56"}, "notes_on_the_results": {"doubts": ["What leaves is still bonded at the path's end (Ru155–C161), yet its leaving costs little or nothing. The surface's rearrangement afterwards probably hides that cost, so the desorption energy and the largest rise may be far too low."]}, "run_times": ["search for the step's paths with the learned potential PET-MAD and D3(BJ) (187 atoms): 11,711 s on 16 vCPUs (AMD EPYC).", "first guesses at the step's saddles with the learned potential PET-MAD and D3(BJ), 2 runs (187 atoms): 1,052 to 1,301 s each on 16 vCPUs (AMD EPYC).", "searches for saddles and their ends with a learned potential, and not DFT, 3 runs (187 atoms): 35 to 333 s each on one shared H100.", "turning groups about their bonds, with no energies: 4 s on 4 vCPUs (AMD EPYC).", "relaxations with a learned potential, and not DFT, 2 runs (170 to 187 atoms): 49 to 51 s each on one shared H100.", "checks of the proposed structures with the learned potential PET-MAD and D3(BJ), 2 runs (187 atoms): 155 to 688 s each on 8 vCPUs (AMD EPYC).", "r²SCAN+rVV10 relaxation in our DFT code, with the learned potential PET-MAD choosing the steps, 10 runs (154 to 187 atoms): 34 to 296 s each on 16 vCPUs (AMD EPYC, Intel Xeon).", "r²SCAN+rVV10 single point in our DFT code, with a search for lower electronic states, 15 runs (154 to 187 atoms): 51 to 210 s each on 16 vCPUs (AMD EPYC, Intel Xeon).", "r²SCAN+rVV10 relaxation of a molecule in our DFT code, with the learned potential PET-MAD choosing the steps, 2 runs (33 atoms): 130 to 612 s each on 16 vCPUs (AMD EPYC).", "r²SCAN+rVV10 single point of a molecule in our DFT code, with a search for lower electronic states (33 atoms): 80 s on 16 vCPUs (AMD EPYC).", "r²SCAN+rVV10 search for saddles and their ends in our DFT code, with the learned potential PET-MAD choosing the steps (187 atoms): 3,421 s on 16 vCPUs (AMD EPYC).", "search for the lowest product with the learned potential PET-MAD and D3(BJ) (187 atoms): 811 s on 16 vCPUs (AMD EPYC).", "r²SCAN+rVV10 relaxation of a molecule in our DFT code, with the learned potential PET-MAD choosing the steps, 2 runs (17 atoms): 41 to 42 s each on 8 vCPUs (AMD EPYC).", "r²SCAN+rVV10 single point of a molecule in our DFT code, with a search for lower electronic states, 2 runs (17 atoms): 79 to 91 s each on 8 vCPUs (AMD EPYC).", "rev-vdW-DF2 single point in our DFT code, with a search for lower electronic states, 2 runs (154 to 170 atoms): 34 to 79 s each on 16 vCPUs (AMD EPYC).", "RPBE single point in our DFT code, with a search for lower electronic states, 2 runs (154 to 170 atoms): 23 to 60 s each on 16 vCPUs (AMD EPYC).", "HSE06-D3(BJ) single point in our DFT code, with a search for lower electronic states, 2 runs (154 to 170 atoms): 17 to 20 s each on one H200.", "ωB97M-V single point in our DFT code, with a search for lower electronic states (170 atoms): 67 s on one H200.", "rev-vdW-DF2 single point of a molecule in our DFT code, with a search for lower electronic states (33 atoms): 36 s on 16 vCPUs (AMD EPYC).", "RPBE single point of a molecule in our DFT code, with a search for lower electronic states (33 atoms): 23 s on 16 vCPUs (Intel Xeon).", "HSE06-D3(BJ) single point of a molecule in our DFT code, with a search for lower electronic states (33 atoms): 17 s on one H200.", "rev-vdW-DF2 single point of a molecule in our DFT code, with a search for lower electronic states (17 atoms): 21 s on 8 vCPUs (AMD EPYC).", "RPBE single point of a molecule in our DFT code, with a search for lower electronic states (17 atoms): 20 s on 8 vCPUs (AMD EPYC).", "HSE06-D3(BJ) single point of a molecule in our DFT code, with a search for lower electronic states (17 atoms): 61 s on 8 vCPUs (AMD EPYC).", "rev-vdW-DF2 single points on 5 structures in our DFT code, with a search for lower electronic states (187 atoms): 339 s on 16 vCPUs (AMD EPYC).", "RPBE single points on 5 structures in our DFT code, with a search for lower electronic states (187 atoms): 291 s on 16 vCPUs (AMD EPYC).", "HSE06-D3(BJ) single points on 5 structures in our DFT code, with a search for lower electronic states (187 atoms): 100 s on one H200.", "r²SCAN+rVV10 force constants by finite differences in our DFT code, 7 runs (33 to 187 atoms): 431 to 1,451 s each on 16 vCPUs (AMD EPYC, Intel Xeon).", "r²SCAN+rVV10 force constants by finite differences in our DFT code (17 atoms): 260 s on 8 vCPUs (AMD EPYC)."]}